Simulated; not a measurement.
{"formula": "Rb2KTlCl4", "space_group": "P2/m", "property": "electric field gradients and quadrupole couplings", "method": {"name": "r²SCAN+rVV10", "program": "dft", "known_error": "In our tests on 74 crystals, 83 quadrupole couplings of various elements lay typically 10% from the measured ones, and within 25% four times in five, though small ones can be far off."}, "notes": ["The gradients are for atoms at rest. Vzz is the tensor's principal value of largest size. A coupling is the size of eQVzz/h, for the isotope's tabulated quadrupole moment Q (Stone, IAEA, INDC(NDS)-0833, 2021). A site's number counts its element's sites in the structure's order.", "Spin–orbit coupling is left out, which can move the gradients at and beside Tl. In our tests it moved some heavy elements' by next to nothing, and Bi's in Bi₂Se₃ by over half.", "We haven't compared a gradient at Tl with measurement, so the known error doesn't cover it.", "The remaining notes are on the crystal's structure and ground state.", "Without spin–orbit coupling, the gap in r²SCAN+rVV10 of a halide of Tl or Pb is typically about 10% too narrow.", "With spin–orbit coupling a gap in r²SCAN+rVV10 is usually too narrow, so it needn't be nearer the real one than the gap without."], "caution": "Some of these results are doubtful; see the notes after them.", "values": {"sites": {"Rb1": {"Vzz_1e21_V_per_m2": -0.91, "asymmetry": 0.25, "isotope": "87Rb", "quadrupole_coupling_size_MHz": 2.95, "highest_NQR_line_MHz": 1.49}, "Rb2": {"Vzz_1e21_V_per_m2": -0.77, "asymmetry": 0.39, "isotope": "87Rb", "quadrupole_coupling_size_MHz": 2.47, "highest_NQR_line_MHz": 1.27}, "K": {"Vzz_1e21_V_per_m2": 0.33, "asymmetry": 0.23, "isotope": "39K", "quadrupole_coupling_size_MHz": 0.483, "highest_NQR_line_MHz": 0.243}, "Tl": {"Vzz_1e21_V_per_m2": 1.34, "asymmetry": 0.9}, "Cl1": {"Vzz_1e21_V_per_m2": 0.82, "asymmetry": 0.06, "Vzz_axis": "along its bonds to Rb and Tl", "isotope": "35Cl", "quadrupole_coupling_size_MHz": 1.62, "highest_NQR_line_MHz": 0.812}, "Cl2": {"Vzz_1e21_V_per_m2": -0.78, "asymmetry": 0.2, "Vzz_axis": "along its bonds to K and Rb", "isotope": "35Cl", "quadrupole_coupling_size_MHz": 1.55, "highest_NQR_line_MHz": 0.778}}}, "structure": {"cell": {"a": 7.845, "b": 4.54, "c": 7.891, "beta": 109.41}, "sites": [["Rb", "1a", 0, 0, 0], ["Rb", "1f", 0, 0.5, 0.5], ["K", "1e", 0.5, 0.5, 0], ["Tl", "1g", 0.5, 0, 0.5], ["Cl", "2m", 0.2608, 0, 0.7577], ["Cl", "2n", 0.2576, 0.5, 0.2478]], "relaxed_in": "r²SCAN+rVV10", "starting_structure": "a calculated one from the Alexandria database"}, "ground_state": {"method": "r²SCAN+rVV10", "program": "dft", "energy_above_hull_meV_per_atom": 14, "magnetic_order": "none"}, "notes_on_the_results": {"notes": ["By Löwdin's projections, Cl1's p orbital along the axis of Vzz holds 1.88 electrons, and the two across it 1.93 each on average; Cl2's p orbital along the axis of Vzz holds 1.93 electrons, and the two across it 1.88 each on average. These counts move charge from anions to cations, so they compare only between sites with like neighbours, and to about 0.03 electron. In our tests an imbalance of under 0.2 electron followed the gradient poorly.", "Where the asymmetry is near 1, Vzz's sign and axis say little."]}, "run_times": {"this_property": ["r²SCAN+rVV10 single point with electric field gradients (8 atoms, 128 k-points): 23 s on 4 vCPUs (Intel Xeon).", "r²SCAN+rVV10 single point (8 atoms, 128 k-points): 22 s on 4 vCPUs (Intel Xeon).", "Together these used 3.0 vCPU-minutes."]}}